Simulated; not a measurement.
{"formula": "YSc2Zn6", "space_group": "P6/mmm", "property": "plasma frequency and Fermi velocity", "method": {"name": "r²SCAN", "program": "The DFT code and BoltzTraP2 26.3.1", "known_error": "In our tests on 28 metals, its plasma frequencies missed the measured ones by 13% in the median and were mostly too high, most of all in the magnets Fe and FeSn, at 1.7 and 2.6 times the measured."}, "notes": ["BoltzTraP2 interpolated the bands from 1708 irreducible k-points. The sums over the Fermi surface are at 300 K, without spin–orbit coupling. The plasma frequency is Drude's, unscreened. All electrons are taken to have one mean free path λ, which isn't calculated. Correlations that make electrons heavier are left out."], "structure": {"cell": {"a": 7.527, "c": 3.316}, "sites": [["Y", "1a", 0, 0, 0], ["Sc", "2c", "1/3", "2/3", 0], ["Zn", "6k", 0.3379, 0, 0.5]], "relaxed_in": "r²SCAN", "starting_structure": "a calculated one from the Alexandria database"}, "values": {"plasma_frequency_eV": 5.13, "rms_fermi_velocity_1e5_m_per_s": 5.82, "resistivity_times_mean_free_path_1e-16_ohm_m2": 11.4, "lowest_plasma_frequency_eV": 4.34, "highest_plasma_frequency_eV": 6.43, "resistivity_times_mean_free_path_along_best_axis_1e-16_ohm_m2": 7.29, "resistivity_times_mean_free_path_along_worst_axis_1e-16_ohm_m2": 16.0}, "ground_state": {"method": "r²SCAN", "program": "dft", "energy_above_hull_meV_per_atom": 29, "magnetic_order": "none"}, "notes_on_the_results": {"notes": ["The plasma frequency is 4.34 eV in the ab plane and 6.43 along c, with a root mean square of 5.13. On their own k-mesh, these sums have 0.54 states per eV and atom at the Fermi level.", "The resistivity times λ is 16.0 × 10⁻¹⁶ Ω m² in the ab plane and 7.29 along c, with a harmonic mean of 11.4."]}, "run_times": {"this_property": ["r²SCAN single point with band energies, 2 runs (9 atoms, 324 k-points): 13 s (bands at 56 k-points) and 19 s (bands at 132 k-points) on 4 vCPUs (AMD EPYC).", "r²SCAN single point with band energies, 7 runs (9 atoms, 324 k-points): from 9 s (bands at 285 k-points) to 33 s (bands at 1,708 k-points) on 16 vCPUs (AMD EPYC), summing to 1.7 min.", "BoltzTraP2, band interpolation and Boltzmann transport, 5 runs (9 atoms, 8 bands): from 5 s (56 irreducible k-points) to 38 s (1,708 irreducible k-points) on 4 vCPUs (AMD EPYC), summing to 72 s.", "Together these used 34 vCPU-minutes."]}}